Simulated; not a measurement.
{"series": "HfO2 with n Mn on cation sites and n anion vacancies, in a cell of 32 formula units, stress-free", "what_changes": "the number n", "about": "These values are gathered from the members' own records, and the series may have further members that aren't given here. A pair of members is compared in the methods that have both. The methods disagree on it if two put it in opposite orders, each by more than any stated margin, and it's otherwise too close to tell if one is within that margin. Signs are counted likewise. A percentage is null where the mean size is within the margin. Agreement between methods doesn't show that they're right.", "quantities": [{"quantity": "the monoclinic (P2₁/c) phase's energy over the polar phase's, in meV per formula unit", "methods_and_checks": ["DFT, from structures that the learned potential PET-MAD proposed. Each semilocal functional has its own relaxations, and any other method is a single point on those of r²SCAN+rVV10. The nearest checks against measurements follow, for r²SCAN+rVV10. The tetragonal phase's energy over the monoclinic's at 0 K, against the heats of that change in hot HfO2 and ZrO2: 28% too high on 2 values (mark 30%); the change is 98% off. This missed our marks. Whether the dopants with which one lab found a high remanent polarisation (Y, La, Sr, Ba, Nd, Sm and Er) favour polar over monoclinic HfO2, at 6.25%, more than those with a low one (Al, Ga, In, Mg, Co and Ni): 42 of 42 pairs go the right way. This met our marks. The order within either group wasn't tested. Which way HfO2's phases move with more Y, Sr, Ba, Mg or Ce, against experiment: 5 of 6 go the right way. This met our marks. The wrong one is Mg's."], "members": [{"member": "n = 0 (Hf32O64)", "r²SCAN+rVV10": -44.2, "r²SCAN": -61.7, "PBEsol": -60.8, "LDA": -49.6, "HSE06": -69.3, "RPA@r²SCAN": -45.1}, {"member": "n = 1 (Hf31MnO63)", "r²SCAN+rVV10": -44.1, "r²SCAN": -61.1, "PBEsol": -59.5, "LDA": -48.6, "HSE06": -69.7}, {"member": "n = 2 (Hf30Mn2O62)", "r²SCAN": -57.0, "PBEsol": -55.2, "LDA": -45.6, "HSE06": -67.0}, {"member": "n = 3 (Hf29Mn3O61)", "note": "The polar phase isn't kept in LDA. Its own record lists a doubt. The cell that is listed as the polar phase is strongly distorted, and lies 34% of the way to the tetragonal phase.", "r²SCAN": -44.7, "PBEsol": -44.3, "HSE06": -51.0}]}, {"quantity": "the tetragonal (P4₂/nmc) phase's energy over the polar phase's, in meV per formula unit", "methods_and_checks": ["DFT, from structures that the learned potential PET-MAD proposed. Each semilocal functional has its own relaxations, and any other method is a single point on those of r²SCAN+rVV10. The nearest checks against measurements follow, for r²SCAN+rVV10. The tetragonal phase's energy over the monoclinic's at 0 K, against the heats of that change in hot HfO2 and ZrO2: 28% too high on 2 values (mark 30%); the change is 98% off. This missed our marks. Whether the dopants with which one lab found a high remanent polarisation (Y, La, Sr, Ba, Nd, Sm and Er) favour polar over monoclinic HfO2, at 6.25%, more than those with a low one (Al, Ga, In, Mg, Co and Ni): 42 of 42 pairs go the right way. This met our marks. The order within either group wasn't tested. Which way HfO2's phases move with more Y, Sr, Ba, Mg or Ce, against experiment: 5 of 6 go the right way. This met our marks. The wrong one is Mg's."], "members": [{"member": "n = 0 (Hf32O64)", "r²SCAN+rVV10": 81.3, "r²SCAN": 82.7, "PBEsol": 75.3, "LDA": 68.3, "HSE06": 77.2, "RPA@r²SCAN": 74.4}, {"member": "n = 1 (Hf31MnO63)", "note": "Its own record lists a doubt. Of the Hf and Zr that could have eight bonds in the tetragonal cell, fewer keep them in r²SCAN (33%) than in r²SCAN+rVV10 (81%). So that cell has distorted there, and part of the difference between the functionals is one of structure.", "r²SCAN+rVV10": 62.8, "PBEsol": 57.0, "LDA": 52.0, "HSE06": 57.7}, {"member": "n = 2 (Hf30Mn2O62)", "note": "Its own record lists a doubt. The cell that is listed as tetragonal is so only on average. It has distorted with the cell's own period, and only 36% of the Hf and Zr that could have eight bonds keep them. An undistorted tetragonal phase would lie higher.", "r²SCAN": 17.8, "PBEsol": 15.0, "LDA": 9.9, "HSE06": 11.2}, {"member": "n = 3 (Hf29Mn3O61)", "note": "The polar phase isn't kept in LDA. Its own record lists a doubt. The cell that is listed as the polar phase is strongly distorted, and lies 34% of the way to the tetragonal phase. The cell that is listed as tetragonal is so only on average. It has distorted with the cell's own period, and only 39% of the Hf and Zr that could have eight bonds keep them. An undistorted tetragonal phase would lie higher.", "r²SCAN": -6.4, "PBEsol": -11.2, "HSE06": -8.9}]}, {"quantity": "the polar phase's gap, in eV", "methods_and_checks": ["DFT, from structures that the learned potential PET-MAD proposed. Each semilocal functional has its own relaxations, and any other method is a single point on those of r²SCAN+rVV10. The gap counts a defect's level. The nearest checks against measurements follow. The HSE06 gap, against a film of Hf0.5Zr0.5O2: 6% too high on 1 value (mark 10%). This met our marks."], "members": [{"member": "n = 0 (Hf32O64)", "r²SCAN+rVV10": 4.98, "r²SCAN": 4.98, "PBEsol": 4.38, "LDA": 4.37, "HSE06": 6.14, "G₀W₀@r²SCAN": 6.47}, {"member": "n = 1 (Hf31MnO63)", "r²SCAN+rVV10": 2.15, "r²SCAN": 2.26, "PBEsol": 1.5, "LDA": 1.14, "HSE06": 3.68}, {"member": "n = 2 (Hf30Mn2O62)", "r²SCAN+rVV10": 2.08, "r²SCAN": 2.18, "PBEsol": 1.4, "LDA": 1.05, "HSE06": 3.6}, {"member": "n = 3 (Hf29Mn3O61)", "note": "The polar phase isn't kept in LDA. Its own record lists a doubt. The cell that is listed as the polar phase is strongly distorted, and lies 34% of the way to the tetragonal phase.", "r²SCAN+rVV10": 2.22, "r²SCAN": 2.29, "PBEsol": 1.43, "HSE06": 3.82}], "agreement": {"margin": 0.03, "all methods": {"on_each_member's_sign": {"agree": 4, "disagree": 0}, "on_each_pair's_order": {"agree": 4, "disagree": 1, "too_close_to_tell": 1}}, "r²SCAN against r²SCAN+rVV10": {"on_each_member's_sign": {"agree": 4, "disagree": 0}, "on_each_pair's_order": {"agree": 5, "disagree": 0, "too_close_to_tell": 1}, "mean_difference": 0.07, "mean_absolute_difference_as_percent_of_the_mean_size": 2.4, "mean_absolute_difference_in_changes_between_members_as_percent_of_their_mean_size": 4.1}, "PBEsol against r²SCAN+rVV10": {"on_each_member's_sign": {"agree": 4, "disagree": 0}, "on_each_pair's_order": {"agree": 4, "disagree": 1, "too_close_to_tell": 1}, "mean_difference": -0.68, "mean_absolute_difference_as_percent_of_the_mean_size": 23.8, "mean_absolute_difference_in_changes_between_members_as_percent_of_their_mean_size": 6.8}, "HSE06 against r²SCAN+rVV10": {"on_each_member's_sign": {"agree": 4, "disagree": 0}, "on_each_pair's_order": {"agree": 6, "disagree": 0}, "mean_difference": 1.45, "mean_absolute_difference_as_percent_of_the_mean_size": 50.8, "mean_absolute_difference_in_changes_between_members_as_percent_of_their_mean_size": 15.2}, "LDA against r²SCAN+rVV10": {"on_each_member's_sign": {"agree": 3, "disagree": 0}, "on_each_pair's_order": {"agree": 3, "disagree": 0}, "mean_difference": -0.883, "mean_absolute_difference_as_percent_of_the_mean_size": 28.8, "mean_absolute_difference_in_changes_between_members_as_percent_of_their_mean_size": 14.5}}}, {"quantity": "the barrier to uniform reversal by the tetragonal structure, in meV per formula unit", "methods_and_checks": ["DFT, from structures that the learned potential PET-MAD proposed. Each semilocal functional has its own relaxations, and any other method is a single point on those of r²SCAN+rVV10. A barrier is its top over the starting state, so it leaves out the larger climb from any lower structure on the way. Barriers have no measured values. The nearest checks against measurements follow, for r²SCAN+rVV10. The steepest slope of a uniform reversal's energy against its polarisation, on the route where it's least, against the coercive fields along c of (111) HfO2 films with Ce, Y or Zr: 7.7 times as large on 5 values (mark 50%). This missed our marks. Films switch by nuclei and moving walls."], "members": [{"member": "n = 0 (Hf32O64)", "r²SCAN+rVV10": 85.6, "r²SCAN": 84.6, "PBEsol": 79.8, "LDA": 78.9, "HSE06": 80.2, "RPA@r²SCAN": 83.9}, {"member": "n = 1 (Hf31MnO63)", "r²SCAN+rVV10": 69.0, "r²SCAN": 71.8, "PBEsol": 66.5, "LDA": 62.7, "HSE06": 62.8}, {"member": "n = 2 (Hf30Mn2O62)", "r²SCAN+rVV10": 60.0, "r²SCAN": 60.0, "PBEsol": 56.4, "LDA": 53.4, "HSE06": 54.0}, {"member": "n = 3 (Hf29Mn3O61)", "note": "No value, as the reversed state distorted past our own limits for counting it as that phase, or changed its variant."}], "agreement": {"margin": 2.0, "all methods": {"on_each_member's_sign": {"agree": 3, "disagree": 0}, "on_each_pair's_order": {"agree": 3, "disagree": 0}}, "r²SCAN against r²SCAN+rVV10": {"on_each_member's_sign": {"agree": 3, "disagree": 0}, "on_each_pair's_order": {"agree": 3, "disagree": 0}, "mean_difference": 0.6, "mean_absolute_difference_as_percent_of_the_mean_size": 1.8, "mean_absolute_difference_in_changes_between_members_as_percent_of_their_mean_size": 14.8}, "PBEsol against r²SCAN+rVV10": {"on_each_member's_sign": {"agree": 3, "disagree": 0}, "on_each_pair's_order": {"agree": 3, "disagree": 0}, "mean_difference": -3.97, "mean_absolute_difference_as_percent_of_the_mean_size": 5.5, "mean_absolute_difference_in_changes_between_members_as_percent_of_their_mean_size": 12.9}, "LDA against r²SCAN+rVV10": {"on_each_member's_sign": {"agree": 3, "disagree": 0}, "on_each_pair's_order": {"agree": 3, "disagree": 0}, "mean_difference": -6.53, "mean_absolute_difference_as_percent_of_the_mean_size": 9.1, "mean_absolute_difference_in_changes_between_members_as_percent_of_their_mean_size": 1.6}, "HSE06 against r²SCAN+rVV10": {"on_each_member's_sign": {"agree": 3, "disagree": 0}, "on_each_pair's_order": {"agree": 3, "disagree": 0}, "mean_difference": -5.87, "mean_absolute_difference_as_percent_of_the_mean_size": 8.2, "mean_absolute_difference_in_changes_between_members_as_percent_of_their_mean_size": 3.1}}}, {"quantity": "the barrier to uniform reversal across the cation planes, in meV per formula unit", "methods_and_checks": ["DFT, from structures that the learned potential PET-MAD proposed. Each semilocal functional has its own relaxations, and any other method is a single point on those of r²SCAN+rVV10. A barrier is its top over the starting state, so it leaves out the larger climb from any lower structure on the way. Barriers have no measured values. The nearest checks against measurements follow, for r²SCAN+rVV10. The steepest slope of a uniform reversal's energy against its polarisation, on the route where it's least, against the coercive fields along c of (111) HfO2 films with Ce, Y or Zr: 7.7 times as large on 5 values (mark 50%). This missed our marks. Films switch by nuclei and moving walls."], "members": [{"member": "n = 0 (Hf32O64)", "r²SCAN+rVV10": 167.7, "r²SCAN": 182.0, "PBEsol": 170.5, "LDA": 166.2, "HSE06": 200.1, "RPA@r²SCAN": 180.2}, {"member": "n = 1 (Hf31MnO63)", "r²SCAN+rVV10": 161.0, "r²SCAN": 173.1, "PBEsol": 161.4, "LDA": 158.3, "HSE06": 190.4}, {"member": "n = 2 (Hf30Mn2O62)", "r²SCAN+rVV10": 151.7, "r²SCAN": 161.6, "PBEsol": 149.7, "LDA": 147.5, "HSE06": 177.1}, {"member": "n = 3 (Hf29Mn3O61)", "note": "No value, as the reversed state relaxed to a structure nearer to the tetragonal phase."}], "agreement": {"margin": 2.0, "all methods": {"on_each_member's_sign": {"agree": 3, "disagree": 0}, "on_each_pair's_order": {"agree": 3, "disagree": 0}}, "r²SCAN against r²SCAN+rVV10": {"on_each_member's_sign": {"agree": 3, "disagree": 0}, "on_each_pair's_order": {"agree": 3, "disagree": 0}, "mean_difference": 12.1, "mean_absolute_difference_as_percent_of_the_mean_size": 7.6, "mean_absolute_difference_in_changes_between_members_as_percent_of_their_mean_size": 27.5}, "PBEsol against r²SCAN+rVV10": {"on_each_member's_sign": {"agree": 3, "disagree": 0}, "on_each_pair's_order": {"agree": 3, "disagree": 0}, "mean_difference": 0.4, "mean_absolute_difference_as_percent_of_the_mean_size": 1.1, "mean_absolute_difference_in_changes_between_members_as_percent_of_their_mean_size": 30.0}, "LDA against r²SCAN+rVV10": {"on_each_member's_sign": {"agree": 3, "disagree": 0}, "on_each_pair's_order": {"agree": 3, "disagree": 0}, "mean_difference": -2.8, "mean_absolute_difference_as_percent_of_the_mean_size": 1.7, "mean_absolute_difference_in_changes_between_members_as_percent_of_their_mean_size": 16.9}, "HSE06 against r²SCAN+rVV10": {"on_each_member's_sign": {"agree": 3, "disagree": 0}, "on_each_pair's_order": {"agree": 3, "disagree": 0}, "mean_difference": 29.1, "mean_absolute_difference_as_percent_of_the_mean_size": 18.2, "mean_absolute_difference_in_changes_between_members_as_percent_of_their_mean_size": 43.8}}}, {"quantity": "the barrier on the lowest free path found, in meV per formula unit", "methods_and_checks": ["DFT, from structures that the learned potential PET-MAD proposed. Each semilocal functional has its own relaxations, and any other method is a single point on those of r²SCAN+rVV10. A barrier is its top over the starting state, so it leaves out the larger climb from any lower structure on the way. On a free path the rows of atoms needn't reverse in step, so its barrier depends on the cell's size. The main method is r²SCAN+rVV10. The other methods have only the saddle that is highest in the main one. Barriers have no measured values. The nearest checks against measurements follow, for r²SCAN+rVV10. The steepest slope of a uniform reversal's energy against its polarisation, on the route where it's least, against the coercive fields along c of (111) HfO2 films with Ce, Y or Zr: 7.7 times as large on 5 values (mark 50%). This missed our marks. Films switch by nuclei and moving walls."], "members": [{"member": "n = 0 (Hf32O64)", "r²SCAN+rVV10": 60.9, "r²SCAN": 65.4, "PBEsol": 60.0, "LDA": 59.7}, {"member": "n = 1 (Hf31MnO63)", "r²SCAN+rVV10": 55.0, "r²SCAN": 59.2, "PBEsol": 54.0, "LDA": 53.6, "HSE06": 64.5}, {"member": "n = 2 (Hf30Mn2O62)", "r²SCAN+rVV10": 32.4, "r²SCAN": 37.1, "PBEsol": 33.8, "LDA": 32.8, "HSE06": 41.1}, {"member": "n = 3 (Hf29Mn3O61)", "note": "The polar phase isn't kept in LDA. Not every route had a reversed state to search towards. Its own record lists a doubt. The cell that is listed as the polar phase is strongly distorted, and lies 34% of the way to the tetragonal phase. ", "r²SCAN": 51.2, "PBEsol": 52.0, "HSE06": 54.1}]}, {"quantity": "the polarisation that reverses by the tetragonal structure, in μC/cm²", "methods_and_checks": ["DFT, from structures that the learned potential PET-MAD proposed. Each semilocal functional has its own relaxations, and any other method is a single point on those of r²SCAN+rVV10. The nearest checks against measurements follow, for r²SCAN+rVV10. The polarisation by the tetragonal route, against spontaneous ones inferred from Y-doped HfO2 films: 12% off on 3 values (mark 20%). This met our marks. That polarisation, against √3 times the remanent one of (111) HfO2 films with Ce, Y or Zr: 2.1 times as large on 5 values (mark 20%); the changes are 46% off; 2 of 2 go the right way. This missed our marks. A remanent value counts only the part of a film that is polar and switches."], "members": [{"member": "n = 0 (Hf32O64)", "r²SCAN+rVV10": 53.9, "r²SCAN": 52.2, "PBEsol": 54.4, "LDA": 56.9}, {"member": "n = 1 (Hf31MnO63)", "r²SCAN+rVV10": 50.3, "r²SCAN": 48.5, "PBEsol": 50.6, "LDA": 52.9}, {"member": "n = 2 (Hf30Mn2O62)", "r²SCAN+rVV10": 46.5, "r²SCAN": 44.8, "PBEsol": 46.8, "LDA": 49.0}, {"member": "n = 3 (Hf29Mn3O61)", "note": "No value, as the reversed state distorted past our own limits for counting it as that phase, or changed its variant."}], "agreement": {"margin": 0.3, "all methods": {"on_each_member's_sign": {"agree": 3, "disagree": 0}, "on_each_pair's_order": {"agree": 3, "disagree": 0}}, "r²SCAN against r²SCAN+rVV10": {"on_each_member's_sign": {"agree": 3, "disagree": 0}, "on_each_pair's_order": {"agree": 3, "disagree": 0}, "mean_difference": -1.73, "mean_absolute_difference_as_percent_of_the_mean_size": 3.5, "mean_absolute_difference_in_changes_between_members_as_percent_of_their_mean_size": 1.4}, "PBEsol against r²SCAN+rVV10": {"on_each_member's_sign": {"agree": 3, "disagree": 0}, "on_each_pair's_order": {"agree": 3, "disagree": 0}, "mean_difference": 0.367, "mean_absolute_difference_as_percent_of_the_mean_size": 0.7, "mean_absolute_difference_in_changes_between_members_as_percent_of_their_mean_size": 2.7}, "LDA against r²SCAN+rVV10": {"on_each_member's_sign": {"agree": 3, "disagree": 0}, "on_each_pair's_order": {"agree": 3, "disagree": 0}, "mean_difference": 2.7, "mean_absolute_difference_as_percent_of_the_mean_size": 5.4, "mean_absolute_difference_in_changes_between_members_as_percent_of_their_mean_size": 6.8}}}, {"quantity": "the polarisation that reverses across the cation planes, in μC/cm²", "methods_and_checks": ["DFT, from structures that the learned potential PET-MAD proposed. Each semilocal functional has its own relaxations, and any other method is a single point on those of r²SCAN+rVV10. The nearest checks against measurements follow, for r²SCAN+rVV10. The polarisation by the tetragonal route, against spontaneous ones inferred from Y-doped HfO2 films: 12% off on 3 values (mark 20%). This met our marks. That polarisation, against √3 times the remanent one of (111) HfO2 films with Ce, Y or Zr: 2.1 times as large on 5 values (mark 20%); the changes are 46% off; 2 of 2 go the right way. This missed our marks. A remanent value counts only the part of a film that is polar and switches."], "members": [{"member": "n = 0 (Hf32O64)", "r²SCAN+rVV10": 68.2, "r²SCAN": 69.3, "PBEsol": 67.7, "LDA": 67.4}, {"member": "n = 1 (Hf31MnO63)", "r²SCAN+rVV10": 66.5, "r²SCAN": 67.7, "PBEsol": 66.5, "LDA": 66.2}, {"member": "n = 2 (Hf30Mn2O62)", "r²SCAN+rVV10": 64.9, "r²SCAN": 66.1, "PBEsol": 65.1, "LDA": 64.9}, {"member": "n = 3 (Hf29Mn3O61)", "note": "No value, as the reversed state relaxed to a structure nearer to the tetragonal phase."}], "agreement": {"margin": 0.3, "all methods": {"on_each_member's_sign": {"agree": 3, "disagree": 0}, "on_each_pair's_order": {"agree": 3, "disagree": 0}}, "r²SCAN against r²SCAN+rVV10": {"on_each_member's_sign": {"agree": 3, "disagree": 0}, "on_each_pair's_order": {"agree": 3, "disagree": 0}, "mean_difference": 1.17, "mean_absolute_difference_as_percent_of_the_mean_size": 1.8, "mean_absolute_difference_in_changes_between_members_as_percent_of_their_mean_size": 3.0}, "PBEsol against r²SCAN+rVV10": {"on_each_member's_sign": {"agree": 3, "disagree": 0}, "on_each_pair's_order": {"agree": 3, "disagree": 0}, "mean_difference": -0.1, "mean_absolute_difference_as_percent_of_the_mean_size": 0.4, "mean_absolute_difference_in_changes_between_members_as_percent_of_their_mean_size": 21.2}, "LDA against r²SCAN+rVV10": {"on_each_member's_sign": {"agree": 3, "disagree": 0}, "on_each_pair's_order": {"agree": 3, "disagree": 0}, "mean_difference": -0.367, "mean_absolute_difference_as_percent_of_the_mean_size": 0.6, "mean_absolute_difference_in_changes_between_members_as_percent_of_their_mean_size": 24.2}}}]}